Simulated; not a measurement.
{"formula": "LaAl2Ge2", "space_group": "P-3m1", "property": "optical response and colour of a metal", "method": {"name": "r²SCAN", "program": "dft", "known_error": "In our tests on 21 metals, its reflectance near 633 nm missed the measured one by 4 percentage points in the median, but by 19 to 28 in copper, TiN and AuAl₂, and in an earlier test by 38 in VN."}, "notes": ["The spectrum is that of independent particles, without local fields or spin–orbit coupling. The free electrons' damping isn't calculated, but taken as 0.1 eV. The transitions between bands are smeared by 0.1 eV, and their lifetimes, which would smooth peaks and dips, are left out.", "A reflectance is a flat surface's at normal incidence, and the colour is that of its mirror reflection in daylight. They and ε are means over polarisations. The film is free-standing and has that mean ε, and the sunlight is AM1.5G. The sphere is far smaller than the wavelength, and a value for a range is a mean over photon energy.", "r²SCAN misplaces the f levels of La, so the transitions from or to them are unreliable.", "The lowest plasmon is taken as the first energy at which ε₁ rises through zero with an ε₂ under 2, or under 5 if that zero is sharp. The strongest peak of energy loss can lie far higher. Over 8 eV ε₁ often grazes zero, so the plasmon can be many eV wide, and another zero could have counted. Its energy hasn't been tested against measurement."], "structure": {"cell": {"a": 4.286, "c": 7.069}, "sites": [["La", "1a", 0, 0, 0], ["Al", "2d", "1/3", "2/3", 0.3643], ["Ge", "2d", "1/3", "2/3", 0.7271]], "relaxed_in": "r²SCAN", "starting_structure": "a measured one from the Crystallography Open Database"}, "values": {"unscreened_plasma_energy_of_free_electrons_eV": 4.37, "least_unscreened_plasma_energy_over_polarisations_eV": 1.93, "polarisation_of_plasmon_and_onset": "across c", "lowest_plasmon_eV": 14.45, "interband_onset_eV": 0.34, "reflectance_percent": {"450 nm": 50, "550 nm": 45, "633 nm": 43, "650 nm": 43}, "permittivity_at_633_nm": {"ε1": 12, "ε2": 14}, "interband_ε2": {"0.5 eV": 7.2, "0.75 eV": 20, "1 eV": 15, "1.25 eV": 11, "1.5 eV": 7.7, "2 eV": 14, "3 eV": 17, "5 eV": 11}, "colour_CIELAB": {"L*": 73, "a*": 0, "b*": -5, "C*": 5}, "sunlight_absorbed_by_an_opaque_piece_percent": 52, "daylight_through_a_10_nm_film_percent": 26, "width_of_hyperbolic_range_eV": 0.33, "absorption_of_a_small_sphere_in_water_um2_per_um3": {"400 to 700 nm": 10, "700 to 1350 nm": 8.1}, "mean_interband_ε2_from_800_to_2500_nm": 13}, "ground_state": {"method": "r²SCAN", "program": "dft", "energy_above_hull_meV_per_atom": 0, "magnetic_order": "none"}, "notes_on_the_results": {"notes": ["The free electrons' plasma energy is 4.37 eV (5.2 across c and 1.9 along c). The plasmon is given for light polarised across c, where the crystal conducts best. That polarisation's ε₁ first rises through zero at 1.33 eV, but with an ε₂ of 8.7 that is too damped to count as a plasmon. The lowest zero that is sharp, or has little loss, is the plasmon at 14.45 eV.", "Up to 8 eV, the mean ε₂ of the transitions between bands has local peaks of 20 at 0.8 eV, 20 at 2.7 eV and 19 at 3.8 eV. For light polarised across c, the ε₂ of the transitions between bands first reaches 1 at 0.34 eV. A clear window, in which it stays under 1 just above the plasmon, is looked for only where the plasmon lies under 5 eV.", "Between 0.5 and 5 eV, a small sphere of it in water absorbs with its most prominent peak at 1.32 eV, where its cross-section for each volume is 12 μm² per μm³ and ε is −0.25 + 8.9i for the polarisation that absorbs most. By 5 eV that cross-section has risen further, to 46. The sphere's plasmon needs ε₁ near −3.5 and a small ε₂.", "From 0.33 eV to 0.66 eV the crystal is hyperbolic: ε₁ is negative for one polarisation and positive for another, and in both larger in size than ε₂. The loss matters least at 0.44 eV, where ε is −108 + 33i across c and 31 + 11i along c. Its lower end is set by the positive ε₁, where ε is 9.3 + 12i along c. Its upper end is set by the positive ε₁, where ε is 39 + 40i along c."]}, "run_times": {"this_property": ["r²SCAN single point with independent-particle optics (5 atoms, 600 k-points, 45 empty bands): 6.8 min on 4 vCPUs (AMD EPYC)."]}}